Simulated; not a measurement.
{"property": "how strain changes a hop's barrier", "host": "wurtzite AlN", "formula": "AlN", "defect": "an interstitial W", "symbol": "W_i", "method": "Plane-wave PAW DFT, in a supercell of 160 sites with one k-point away from Γ, Gaussian smearing of 0.01 eV and no symmetry, at 0 K and without vibrations, dispersion or spin–orbit coupling. The starts are the lowest form and the highest saddle of the lowest path for long-range travel that a search with elastic bands had found in r²SCAN, without strain and with an older build. r²SCAN relaxed the atoms to 0.005 eV/Å without strain, and to 0.01 at each strain of the series. The saddle, to twice those forces, came from a minimum-mode search that tested its curvature and order once but not its ends, and was mostly followed by relaxations across that mode and our own Newton steps along it. HSE06 and PBEsol each moved the atoms again, without strain. Each method has its own lattice and elastic constants, and its cutoff's middle is 570 eV in r²SCAN, 510 eV in HSE06 and 510 eV in PBEsol. Each relaxed cell was searched for lower electronic states, with an open shell's net spin held. A strained one starts from the unstrained structure and magnetic order, so another form may come lower under strain. Dipoles come from the stress less the perfect supercell's, averaged over the defect's own symmetry. Charged formation energies have Kumagai and Oba's correction, with r²SCAN's static permittivity and its slope in the strain. Their dipoles take the band edge's own slope, in place of the program's estimated offset. A barrier is a plain difference of energies.", "known_error": "This kind missed its check against measurements. The main methods missed five measured migration volumes, all small, by 93% of their mean size on average. Only one was in a host with a gap, germanium, where r²SCAN has the right sign but over twice the size. No saddle's anisotropy was checked. A migration volume can depend on the supercell's size, mostly in oxides and Ge. In r²SCAN a larger supercell changed 13 of 77 migration volumes by over 10% and 0.5 Å³, with a median of 19% among those. Ten of them were among the 32 in oxides, and two among the five in Ge.", "definitions": "Strain and stress are positive in tension. The conventional cell's a lies along x and its b in the plane of x and y, and tensors are listed as xx, yy, zz, yz, xz and xy. The elastic dipole is minus the formation energy's slope in the strain, with the atoms' chemical potentials fixed. The relaxation volume is that energy's slope in the pressure, where 1 Å³ is 6.24 meV/GPa. It's the crystal's change of volume at a fixed number of sites. An atom's listed neighbours are only its nearest, and may leave out bonds that are over about a tenth longer. A charged defect's values depend on where its electrons go, and have the Fermi level tied to the valence band's top unless they name the conduction band. Where a strain splits either edge, dipoles and slopes take its mean. The barrier is the saddle's energy over the lowest form's, which needn't lie beside it, and leaves out the defect's formation. The migration dipole is the saddle's less the mean over the lowest form's orientations, and a positive migration volume means that pressure raises the barrier. Under biaxial strain the crystal is a film on the named plane with a free face, and under uniaxial stress a bar along the named direction with free sides, both by linear elasticity. Slopes are for the printed orientation under each equivalent plane or direction. The series takes at each sign the one that lowers the energy most, as if the defect could turn, and does so for the form and the saddle separately, so it gives the easiest copy of this hop, which needn't be enough for long-range travel. The barrier's slopes hold only while a strain splits the lowest form's orientations by less than kT.", "notes": ["This charge needn't be the stable one at a given Fermi level.", "Without strain, one such path runs only within one plane, or any equivalent one, and the search found none as low that spreads further.", "All the methods share a supercell and k-point that needn't have the host's symmetry. Where an unpaired electron has nearly equal orbitals to choose from, that can pick one or turn the dipole."], "host_crystal": {"space_group": "P6_3mc", "a_b_c_Å": {"r²SCAN": [3.107, 3.107, 4.979], "HSE06": [3.105, 3.105, 4.968], "PBEsol": [3.113, 3.113, 4.982]}, "volume_per_atom_Å3": {"r²SCAN": 10.41, "HSE06": 10.37, "PBEsol": 10.45}, "bulk_modulus_GPa": {"r²SCAN": 210, "HSE06": 212, "PBEsol": 200}, "elastic_constants_in_r²SCAN_GPa": {"C11": 407, "C12": 137, "C13": 105, "C33": 383, "C44": 123, "C66": 135}, "band_gap_eV": {"r²SCAN": 4.91, "HSE06": 5.62, "PBEsol": 4.11}, "gap_under_pressure_meV_per_GPa": {"r²SCAN": 42.1, "HSE06": 43.7, "PBEsol": 41.2}}, "lowest_form": {"charge": 2, "net_spin_μB": 2, "structure_in_r²SCAN": {"point_group_within_0.04_Å": "m", "in_words": "One W lies between the sites, with 1 N at 2.06 Å, 5 N at 2.22 to 2.37 Å, 3 Al at 2.36 to 2.37 Å and 3 Al at 2.60 to 2.68 Å. One Al lies between the sites, with 1 N at 1.79 Å, 3 N at 1.96 to 2.04 Å, 1 W at 2.36 Å and 1 Al at 2.53 Å. A site of Al, which in the perfect crystal has 4 neighbours at a mean 1.89 Å, is empty, with 4 N at 2.00 to 2.17 Å from its middle. The host's other largest moves are Al by 0.30 Å and Al by 0.30 Å. The largest moments, in μB, are 1.20 on W and 0.18 on N.", "nearest_atoms_Å": ["Al -0.52 -0.30 -0.84", "W 0.94 0.54 0.81", "N -2.07 -1.20 -0.68", "N 1.22 -1.18 -0.64", "N -0.41 1.65 -0.64", "N -0.42 -0.24 -2.88", "N -0.38 -0.22 2.20", "N 1.09 2.47 1.89", "N 2.69 -0.29 1.89", "N 2.62 1.52 -0.54", "Al 2.91 -0.39 -0.11", "Al 1.12 2.72 -0.11", "Al -2.11 -1.22 -2.58", "Al 1.15 -1.25 2.67", "Al -0.52 1.62 2.67", "Al 2.71 1.57 2.54"]}, "Bader_charges_and_volumes_in_r²SCAN": "W +0.77 e and 14.0 Å³; Al +2.46 e and 3.7 Å³; the perfect host's Al +2.50 e and 3.7 Å³; the perfect host's N -2.50 e and 17.1 Å³", "elastic_dipole_eV": {"r²SCAN": [15.2, 20.2, 28.5, -0.6, -1.0, -4.3], "HSE06": [14.6, 19.5, 27.2, -0.6, -1.0, -4.3], "PBEsol": [14.1, 18.8, 25.5, -0.7, -1.1, -4.0]}, "relaxation_volume_Å3": {"r²SCAN": 16.6, "HSE06": 15.8, "PBEsol": 15.9}, "relaxation_volume_with_the_Fermi_level_at_the_conduction_band_Å3": {"r²SCAN": 30.1, "HSE06": 29.8, "PBEsol": 29.1}}, "saddle": {"charge": 2, "net_spin_μB": 2, "structure_in_r²SCAN": {"point_group_within_0.04_Å": "1", "in_words": "One W lies between the sites, with 1 N at 1.80 Å, 2 N at 2.13 to 2.21 Å and 2 Al at 2.31 to 2.43 Å. One Al lies between the sites, with 2 N at 1.82 to 1.86 Å, 2 N at 2.02 to 2.04 Å, 1 W at 2.43 Å and 2 Al at 2.53 to 2.57 Å. One N has 1 W at 1.80 Å and 2 Al at 1.82 to 1.84 Å, and lies 0.57 Å from a site of N, which in the perfect crystal has 4 neighbours at a mean 1.89 Å. A site of Al, which in the perfect crystal has 4 neighbours at a mean 1.89 Å, is empty, with 4 N at 1.95 to 2.18 Å from its middle. The host's other largest moves are Al by 0.60 Å and Al by 0.33 Å. The largest moments, in μB, are 1.25 on W and 0.10 on Al.", "nearest_atoms_Å": ["Al 0.10 0.27 -1.51", "N 0.42 0.40 1.53", "W -0.46 -0.84 0.57", "N -0.02 2.08 -1.32", "Al 0.01 2.11 1.97", "Al 1.78 -0.72 2.07", "N 1.66 -0.74 -1.39", "N -1.62 -0.80 -1.22", "N -0.04 0.19 -3.53", "N -1.68 -2.58 1.21", "Al -2.11 -0.86 2.19", "Al -0.05 2.14 -3.21", "Al 1.66 -0.79 -3.26"]}, "Bader_charges_and_volumes_in_r²SCAN": "W +0.59 e and 17.0 Å³; Al +2.46 e and 3.6 Å³; N -1.84 e and 14.0 Å³", "elastic_dipole_eV": {"r²SCAN": [30.3, 20.5, 38.8, 1.4, -2.2, 5.8], "HSE06": [29.7, 20.1, 38.1, 1.6, -2.3, 5.6], "PBEsol": [27.3, 19.2, 37.5, 1.6, -2.3, 5.4]}, "relaxation_volume_Å3": {"r²SCAN": 23.3, "HSE06": 22.6, "PBEsol": 22.9}, "relaxation_volume_with_the_Fermi_level_at_the_conduction_band_Å3": {"r²SCAN": 36.8, "HSE06": 36.6, "PBEsol": 36.1}}, "hop": {"largest_moves_between_its_ends": "W by (-0.9, 1.0, 0.6) Å and Al by (-0.7, -0.5, 0.5) Å", "barrier_eV": {"r²SCAN": 1.91, "HSE06": 2.12, "PBEsol": 1.91}, "migration_dipole_eV": {"r²SCAN": [12.6, 2.9, 10.4, 1.4, -2.2, 5.8], "HSE06": [12.7, 3.1, 10.9, 1.6, -2.3, 5.6], "PBEsol": [10.8, 2.7, 12.1, 1.6, -2.3, 5.4]}, "migration_volume_Å3": {"r²SCAN": 6.7, "HSE06": 6.8, "PBEsol": 7.0}, "slopes_of_the_barrier": {"meV_per_%_of_biaxial_strain": {"(0 0 1)": {"r²SCAN": -98, "HSE06": -95, "PBEsol": -63}}, "meV_per_%_of_strain_under_uniaxial_stress": {"[1 0 0]": {"r²SCAN": -98, "HSE06": -96, "PBEsol": -74}, "[1 1 0]": {"r²SCAN": -68, "HSE06": -65, "PBEsol": -56}, "[0 1 0]": {"r²SCAN": 61, "HSE06": 60, "PBEsol": 65}}}, "classical_rates_with_an_assumed_prefactor_of_1e13_per_s": {"at_400_°C": {"log10_of_hops_per_s": {"r²SCAN": -1.3, "HSE06": -2.9, "PBEsol": -1.3}, "factor_at_1_GPa_of_pressure": {"r²SCAN": 0.49, "HSE06": 0.48, "PBEsol": 0.47}, "range_of_the_methods_in_decades": 1.6}, "at_1000_°C": {"log10_of_hops_per_s": {"r²SCAN": 5.5, "HSE06": 4.6, "PBEsol": 5.4}, "factor_at_1_GPa_of_pressure": {"r²SCAN": 0.68, "HSE06": 0.68, "PBEsol": 0.67}, "range_of_the_methods_in_decades": 0.9}}}, "agreement_of_the_methods": "Each of the defect's volumes and slopes has 3 methods. Of the 9 that aren't close to zero, they agree on every sign, and their range is a median 5% of the largest size.", "series_in_r²SCAN": {"hydrostatic_pressure": {"volume_change_%": [-1.5, 0.0, 1.5], "pressure_GPa": [3.24, 0.0, -3.05], "lowest_form": {"mean_distance_from_W_to_its_5_nearest_N_Å": [2.196, 2.206, 2.216]}, "saddle": {"mean_distance_from_W_to_its_1_nearest_N_Å": [1.795, 1.799, 1.802]}, "barrier_eV": [2.037, 1.905, 1.775]}, "biaxial_strain_on_(0 0 1)": {"strain_%": [-2.0, -1.0, 0.0, 1.0, 2.0], "stress_GPa": [-10.58, -5.08, 0.0, 4.68, 8.97], "volume_change_per_unit_strain": 1.45, "lowest_form": {"mean_distance_from_W_to_its_5_nearest_N_Å": [2.19, 2.198, 2.206, 2.215, 2.224]}, "saddle": {"mean_distance_from_W_to_its_1_nearest_N_Å": [1.831, 1.806, 1.799, 1.796, 1.795]}, "barrier_eV": [2.069, 2.001, 1.905, 1.806, 1.706]}, "uniaxial_stress_along_[1 0 0]_unless_another_is_named": {"strain_%": [-1.0, 0.0, 1.0], "stress_GPa": [-3.56, 0.0, 3.39], "volume_change_per_unit_strain": 0.52, "lowest_form": {"direction": ["[1 0 0]", null, "[0 1 0]"], "mean_distance_from_W_to_its_5_nearest_N_Å": [2.205, 2.206, 2.212]}, "saddle": {"direction": ["[0 1 0]", null, "[1 0 0]"], "mean_distance_from_W_to_its_1_nearest_N_Å": [1.799, 1.799, 1.792]}, "barrier_eV": [1.869, 1.905, 1.87]}}, "run_times": ["r²SCAN relaxation and search for lower states of the perfect supercell, in the DFT code (160 atoms): 79 s on 8 vCPUs (AMD EPYC).", "r²SCAN relaxation and search for lower states, in the DFT code (161 atoms): 155 s on 8 vCPUs (AMD EPYC).", "r²SCAN relaxations and searches for lower states under strain of the perfect supercell, in the DFT code, 4 runs (160 atoms): 119 to 241 s each on 8 vCPUs (AMD EPYC).", "r²SCAN relaxations and searches for lower states under strain, in the DFT code (161 atoms): 780 s on 8 vCPUs (AMD EPYC).", "r²SCAN saddle search and search for lower states, in the DFT code (161 atoms): 992 s on 8 vCPUs (AMD EPYC).", "r²SCAN saddle searches and searches for lower states under strain, in the DFT code (161 atoms): 1,166 s on 8 vCPUs (AMD EPYC).", "HSE06 relaxation and search for lower states of the perfect supercell, in the DFT code (160 atoms): 27 s on one H200.", "HSE06 relaxation and search for lower states, in the DFT code (161 atoms): 34 s on one H200.", "HSE06 saddle search and search for lower states, in the DFT code (161 atoms): 25 s on one H200.", "PBEsol relaxation and search for lower states of the perfect supercell, in the DFT code (160 atoms): 36 s on 8 vCPUs (AMD EPYC).", "PBEsol relaxation and search for lower states, in the DFT code (161 atoms): 104 s on 8 vCPUs (AMD EPYC).", "PBEsol saddle search and search for lower states, in the DFT code (161 atoms): 186 s on 8 vCPUs (AMD EPYC)."]}